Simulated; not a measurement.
{"formula": "MnFe", "space_group": "P-3m1", "property": "electric field gradients and quadrupole couplings", "method": {"name": "r²SCAN", "program": "dft", "known_error": "In our tests on 74 crystals, none a known magnet or with a U, 83 quadrupole couplings lay typically 10% from the measured ones, but small ones can be far off, and in four salts with nearly degenerate d orbitals Fe's Mössbauer splittings were mostly 1.6 to 3 times too large."}, "notes": ["The gradients are for atoms at rest. Vzz is the tensor's principal value of largest size. A coupling is the size of eQVzz/h, for the isotope's tabulated quadrupole moment Q (Stone, IAEA, INDC(NDS)-0833, 2021).", "The gradients are those of the magnetic state, whose order, uneven filling of the orbitals or slight distortion can give a site a gradient or an asymmetry that the structure's symmetry forbids. Where it makes a site's atoms differ, the largest is given. An NQR line leaves out the hyperfine field of that order, which would split it.", "The remaining notes are on the crystal's structure and ground state.", "r²SCAN puts the magnetic metals Cr, Fe and Co too low in energy beside many of their compounds, so one that has been made can seem unstable, most of all where that element is among its competing phases.", "r²SCAN can give a metal moments that are too large, or that the real one lacks, and can choose the wrong order.", "r²SCAN's large moments on Mn made several metals' volumes over 5% too large in our tests."], "caution": "Some of these results are doubtful; see the notes after them.", "structure": {"cell": {"a": 2.689, "c": 8.54}, "sites": [["Mn", "2d", "1/3", "2/3", 0.1275], ["Fe", "2d", "1/3", "2/3", 0.624]], "relaxed_in": "r²SCAN", "starting_structure": "a calculated one from the Alexandria database"}, "values": {"sites": {"Mn": {"Vzz_1e21_V_per_m2": 0.73, "asymmetry": 0.0, "Vzz_axis": "along c", "isotope": "55Mn", "quadrupole_coupling_size_MHz": 5.83, "highest_NQR_line_MHz": 1.75}, "Fe": {"Vzz_1e21_V_per_m2": -0.91, "asymmetry": 0.0}}}, "ground_state": {"method": "r²SCAN", "program": "dft", "energy_above_hull_meV_per_atom": 181, "magnetic_order": "antiferromagnetic"}, "notes_on_the_results": {"notes": ["By Löwdin's projections, Mn's d orbitals hold 5.72 electrons, and dxy + dx²−y² − (dxz + dyz)/2 − dz² is +0.06, with z along the axis of Vzz. These counts move charge from anions to cations, so they compare only between sites with like neighbours, and to about 0.03 electron. A positive imbalance makes Vzz more positive, but uneven p orbitals, which aren't counted, often outweigh it.", "At Fe, a coarser mesh of k-points may change the gradient by up to a quarter, or by 0.04 × 10²¹ V/m² where it is small.", "The remaining notes are on the crystal's structure and ground state.", "Another structure of this formula, one from the Materials Project in space group P4/mmm, lies 66 meV per atom below the crystal."]}, "run_times": {"this_property": ["r²SCAN single point with electric field gradients, 2 runs (8 atoms, spin-polarised): 41 s (2,304 k-points) and 68 s (3,600 k-points) on 16 vCPUs.", "r²SCAN single point (8 atoms, 900 k-points, spin-polarised): 86 s on 4 vCPUs (AMD EPYC).", "Together these used 35 vCPU-minutes."]}}